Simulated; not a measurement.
{"formula": "RbCoUS3", "space_group": "Cmcm", "property": "orbital make-up of the electronic states", "method": {"name": "r²SCAN, with Löwdin's projections of the states", "program": "our DFT code", "known_error": "In our tests on 61 crystals, our DFT code and VASP agreed within 0.05 eV on a centre and 1 point on a share nine times in ten, but another choice of orbitals often changes a share by 10 to 60% of itself, and typically moves a centre by 0.1 eV, or by 0.3 for an early metal's d and 0.7 for a metal's p."}, "notes": ["Our DFT code projects the states on free atoms' orbitals, made orthogonal by Löwdin's method, and our own script averages over energy, so counts and shares are approximate.", "A shell's centre is the mean energy of the middle 80% of its filled states, over all its element's atoms, and its marks are the means around their 10% and 90% points. Its count includes its share of the bonds, so a formally empty shell has one too.", "Energies are from the Fermi level, and states are counted down to −12 eV, or −17 for Rb 4p, U 6d and S 3p. A shell may have gaps between its marks, so its centre is a mean and needn't be a level. Weight in a distant band can pull a mark far out, and the centre too.", "In reality the 5f states of U are much changed by spin–orbit coupling and by correlation, which are left out, so their figures are only a rough guide.", "Densities of states are of both spins, and are converged to about 5%, except beside narrow peaks and in dips. Those at the Fermi level are averaged over about 0.1 eV, so beside a steep edge they take in its tail.", "The empty d shell of Rb isn't projected on, though those of Ca, Sr and Ba are. So the other atoms' figures take in part of that weight, and can read up to about a fifth higher than they would beside one of those three.", "The rest of the states lies in shells that aren't named, such as most elements' outer s, or in no orbital, as between the atoms. Most metals' empty p shells aren't projected on, so their neighbours' counts and shares take in part of that weight.", "The d shell of U is wide enough to take in part of the neighbours' states, so its weight in the filled states and at the Fermi level can be too high.", "These states are calculated without spin–orbit coupling, which would split Rb 4p.", "The remaining notes are on the crystal's structure and ground state.", "A partly filled 5f shell has several states in r²SCAN, and a calculation can end in one that is up to 0.1 eV per atom above the lowest, with another gap and another ranking of the magnetic orders.", "The ground state's moments on uranium are the spins alone, without the orbital moments that spin–orbit coupling brings. The real moments on uranium, and their order, may be quite different, or they may vanish.", "r²SCAN puts the filled 5f levels of uranium too high and the empty ones too low, which can close a gap, and then makes its magnetic order unreliable.", "Without a U, r²SCAN can turn an insulating sulfide or selenide with moments into a metal, as r²SCAN did GaV₄S₈ in our tests, though most such metals had no gap in HSE06 either.", "r²SCAN can give a metal moments that are too large, or that the real one lacks, and can choose the wrong order."], "structure": {"cell": {"a": 3.944, "b": 14.72, "c": 10.37}, "sites": [["Rb", "4c", 0, 0.2642, 0.25], ["Co", "4c", 0, 0.5408, 0.25], ["U", "4a", 0, 0, 0], ["S", "4c", 0, 0.9472, 0.25], ["S", "8f", 0, 0.3796, 0.5624]], "relaxed_in": "r²SCAN", "starting_structure": "a calculated one from the Alexandria database"}, "values": {"filled_shells": {"Rb 4p": {"electrons_per_atom": 6.0, "centre_eV": -11.92, "lower_mark_eV": -12.2, "upper_mark_eV": -11.8}, "Co 3d": {"electrons_per_atom": 7.6, "centre_eV": -2.52, "lower_mark_eV": -4.7, "upper_mark_eV": -1.0}, "U 6d": {"electrons_per_atom": 2.5, "centre_eV": null, "lower_mark_eV": null, "upper_mark_eV": -1.7}, "U 5f": {"electrons_per_atom": 3.0, "centre_eV": -1.01, "lower_mark_eV": -3.4, "upper_mark_eV": -0.2}, "S 3p": {"electrons_per_atom": 4.7, "centre_eV": -3.84, "lower_mark_eV": -5.2, "upper_mark_eV": -2.1}}, "states_at_the_fermi_level_per_eV_per_atom": 0.26, "mean_states_per_eV_per_atom_in_ranges_from_the_fermi_level": {"−1.5 to 0 eV": 0.6, "−0.3 to 0 eV": 0.33, "0 to 0.3 eV": 0.2, "0 to 1.5 eV": 0.67}, "shares_at_the_fermi_level_percent": {"U 5f": 68, "Co 3d": 12, "S 3p": 8, "U 6d": 8, "the rest": 4}, "states_at_the_fermi_level_per_eV_per_atom_of_its_element": {"Co 3d": 0.18, "U 6d": 0.12, "U 5f": 1.06, "S 3p": 0.044}}, "ground_state": {"method": "r²SCAN", "program": "our DFT code", "energy_above_hull_meV_per_atom": null, "magnetic_order": "ferrimagnetic", "kind_of_order_is_decided_in_this_method": false}, "notes_on_the_results": {"notes": ["Part of U 6d lies far down, among the s bands, which pull its lower mark down to −13.6 eV, and can pull its centre too, which comes out at −5.35 eV, so neither is given as a value.", "Within 1.5 eV of the Fermi level the density of states, per eV and atom and averaged over about 0.1 eV, is highest (1.80) at the upper end of that range. Within 1.5 eV of the Fermi level it is lowest (0.17) at +0.35 eV.", "The remaining notes are on the crystal's structure and ground state.", "The d and f electrons can settle in several states here, and a plain start needn't reach the lowest. So after a first relaxation and search of the magnetic orders, our DFT code searched for it, on coarse settings and with no symmetry imposed. The r²SCAN structure and order were then found again, starting from that search's orbitals. A lower state may still exist, as in a larger cell. The crystal isn't compared with competing phases, since their orbitals weren't searched in that way. The ground state wasn't run with spin–orbit coupling, since such a run can't be started from chosen orbitals here."]}, "run_times": {"this_property": ["Our DFT code, r²SCAN single point with density of states (12 atoms, 324 k-points, 2,023-point k-mesh for the density of states, spin-polarised): 2.4 min on 16 vCPUs (Intel Xeon)."]}}